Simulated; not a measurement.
{"property": "capture of carriers at a defect's level", "host": "bulk 2H-WSe₂", "formula": "WSe2", "space_group": "P6_3/mmc", "defect": "a vacancy of W", "symbol": "v_W", "level": "(0/-1)", "series": ["Capture at the levels of v_W in bulk 2H-WSe₂", "Capture at the (0/-1) level of v_W in bulk 2H-WSe₂, alone and with a neighbouring defect", "Capture at the (0/-1) level of defects on a site of W in bulk 2H-WSe₂", "Capture at the (0/-1) level of a vacancy on a cation's site, in several hosts"], "method": "Every value is calculated by DFT, and not measured, in our plane-wave PAW DFT code. Each is under its method's name: the screened hybrid HSE06; DD-r²SCAN, which is r²SCAN with a share of 1/ε∞ = 0.084 of unscreened exact exchange; the middle-range hybrid HISS; or plain r²SCAN, whose gap is too narrow. The cell has 120 sites, on the measured lattice (Schutte et al., Journal of Solid State Chemistry, 1987, doi:10.1016/0022-4596(87)90057-0), with one mean-value k-point and smooth cutoffs centred on 330 eV (HSE06, DD-r²SCAN, HISS and r²SCAN). The defect's runs and the band edges take large frozen cores for Se. Each charge's start came from a search of many sites, shapes and spins in r²SCAN and HSE06, on an earlier build. HSE06 relaxed those starts. To find two states that a downhill path joins, one charge's structure is then given the other charge and relaxed. Each method relaxed both states at those spins, and followed each along the line through the minima, with closed shells kept unpolarised. Lower electronic states were searched for at both minima's structures, and not at the other points. The points take a looser SCF tolerance than the default, which moved a test's energy by under 0.2 meV. Where the carrier leaves its orbital on the defect, the difference of the two curves is extended as a straight line. Levels have Kumagai and Oba's correction (Phys. Rev. B 89, 195205), and count from that method's own band edges. The ions beyond the cell are added, as a second vibration that a point charge displaces, to the relaxation energies, Huang–Rhys factors, light, barriers and cross-sections. Cross-sections follow Alkauskas, Yan and Van de Walle (Phys. Rev. B 90, 075202), on each method's anharmonic curves. All take HSE06's electron–phonon coupling with the bands within 26 meV of the edge, uncorrected for the cell's charge, and a point charge's Sommerfeld factor at HSE06's harmonic mean mass. That analysis is by our own code. There is no spin–orbit coupling, dispersion term, vibrational entropy or narrowing of the gap by vibrations.", "lab_check": {"result": "This kind missed most of the marks that were set before it was compared with measurements. Only its levels passed. The figures are HSE06's, mostly for Si, Ge and GaN, and no gate oxide or silicon nitride was checked.", "levels": "Passed in HSE06 and DD-r²SCAN, and missed in the other two. 55 of 57 were found, and missed by 0.13 eV on average (10% of the gap), and by up to 0.67. DD-r²SCAN's missed by 0.13, HISS's by 0.18 and r²SCAN's by 0.28. Differences within a host missed by 0.14 eV, which is 90% of their mean size, though those over 0.2 eV had the right sign in 93% of pairs. The only three in oxides (Ga₂O₃ and ZnO) were all about 0.4 eV too shallow (34 to 71% of their depth). HSE06's gaps of GaN and AlN are 8% too narrow, and the other hybrids' 5 to 16% too wide. Oxides' gaps may be further off.", "relaxation_energies": "Missed. 20 were too large by 0.17 eV on average (53% of the measured mean), as an offset and not a factor, and the other hybrids' were larger still. In GaN about 0.07 eV of that comes from how the measured ones are defined. Changes within a host were good to 28%, and those over 0.1 eV had the right sign in 96% of pairs. Ten phonon energies were 37% too low, largely as they leave out the ions beyond the cell.", "light": "Missed. All 16 energies were too low, by 0.45 eV on average (17%; DD-r²SCAN's missed by 12% and HISS's by 11%) and by up to 1.3 in ZnO, though changes over 0.2 eV within a host all had the right sign. Ten widths in GaN were within 11% on average, but their order was unreliable.", "cross_sections": "Missed badly. 30 of 44 got a value. The 16 that release under three times their relaxation energy were off by a median factor of 10, and by up to 10⁵. The other 14 were off by a median factor of about 6,000, and by up to 10¹⁰ or more, nearly all too low, as were all 7 at attractive centres.", "barriers": "Missed. The cross-sections' own had a value for only 11, which missed by 0.02 eV on average, or as much as their size. Of the 16 classical barriers on the curves, 8 were under 0.1 eV, and the rest were 0.12 to 2.3 eV. So a high barrier or a small cross-section here doesn't show that the real capture is slow."}, "known_error": "A random sample, of 69 levels of 25 defects, was repeated in HSE06 in a cell about twice as large, at one k-point. In gaps over 2 eV the levels moved by 0.3% of the gap on average, the relaxation energies by 1.5% of their mean and the barriers by 5% of theirs. In narrower gaps those were 1.3%, 7% and 27%, the last mostly in a few cases. Cross-sections typically moved under twofold, but at worst by over 10⁵ (in Ge). By the later, fuller set of those repeats, about one in nine distances between the minima, and one in seven Huang–Rhys factors, moved by 10% or more. Searching 26 crossings in all coordinates changed their barriers by about 20% of their mean, and lowered 5 by over 0.1 eV. In a small cell, VASP's HSE06 repeated 172 sums of the two relaxation energies to 0.3% of their mean in the wider gaps, and to 0.5% in the narrower. In one more it ended in another electronic state, and was 55% higher. A barrier that rests on an extended curve is rough. Searching 61 defects again, with three times the random moves, found a lower state at 7 of their 183 stable charges (4%).", "definitions": "Q is the mass-weighted distance along the straight line from the higher charge's minimum (x = 0) to the lower's (x = 1). A charge's relaxation energy is its energy at the other's structure above its own minimum. Its phonon energy is from the cell's curvature along Q about that minimum, and its Huang–Rhys factor counts the phonons in its relaxation. A barrier on the curves is the least classical energy at which the two states meet, with the carrier at its band's edge. Tunnelling or a crossing off the line can make a real activation energy far lower, and a repulsive centre's field adds to it. Marcus's is (released − λ)²/4λ, for the mean relaxation energy λ, where the two are within twofold. A capture is inverted if it releases more than the final charge's relaxation energy. Light's energies are vertical ones, between the level and that band's edge. They're given where they lie in the gap and both charges keep the carrier on the defect, and don't show that it glows. A width is at half height, for a Gaussian. It takes one vibration along the line for all those in the cell, and so is narrower than they would give wherever soft and stiff ones both take part. A cross-section is for direct capture by many phonons alone, into one final structure, and is the coefficient over √(3kT/m), with the density-of-states mass. It leaves out capture through excited or hydrogen-like states, other vibrations, Auger capture and light, so a real one can be far larger. The carrier is taken to be in its band, though many oxides trap holes by themselves. A host's atom between the sites, with an empty site beside it, has sometimes just swung aside by about 1 Å, with its bonds whole. A small v is a vacancy.", "notes_with_values_in_HSE06_unless_they_name_another_method": ["Some of these results are doubtful; see the notes after them."], "band_gap_eV": {"HSE06": 1.44, "DD-r²SCAN": 1.45, "HISS": 1.54, "r²SCAN": 1.08}, "level_above_valence_band_eV": {"HSE06": 0.41, "DD-r²SCAN": 0.43, "HISS": 0.38, "r²SCAN": 0.29}, "distance_between_the_minima_u½Å": {"HSE06": 3.95, "DD-r²SCAN": 3.35, "HISS": 4.2, "r²SCAN": 3.23}, "longest_move_of_an_atom_Å": {"HSE06": 0.17, "DD-r²SCAN": 0.12, "HISS": 0.16, "r²SCAN": 0.11}, "states": [{"charge": 0, "net_spin_μB": 2, "structure_in_HSE06": "A 6-fold site of W is empty.", "relaxation_energy_eV": {"HSE06": 0.1, "DD-r²SCAN": 0.09, "HISS": 0.09, "r²SCAN": 0.07}, "phonon_energy_meV": {"HSE06": 9, "DD-r²SCAN": 9, "HISS": 11, "r²SCAN": 9}, "Huang_Rhys_factor": {"HSE06": 11.0, "DD-r²SCAN": 9.8, "HISS": 8.1, "r²SCAN": 7.9}}, {"charge": -1, "net_spin_μB": 3, "structure_in_HSE06": "A 6-fold site of W is empty.", "relaxation_energy_eV": {"HSE06": 0.1, "DD-r²SCAN": 0.08, "HISS": 0.08, "r²SCAN": 0.06}, "phonon_energy_meV": {"HSE06": 9, "DD-r²SCAN": 9, "HISS": 11, "r²SCAN": 9}, "Huang_Rhys_factor": {"HSE06": 11.0, "DD-r²SCAN": 8.3, "HISS": 7.1, "r²SCAN": 7.0}}], "electron_capture": {"reaction": "v_W(0) + e⁻ → v_W(-1)", "centre": "neutral", "energy_released_eV": {"HSE06": 1.02, "DD-r²SCAN": 1.01, "HISS": 1.16, "r²SCAN": 0.78}, "barrier_rests_on_an_extended_curve_in": "HSE06, DD-r²SCAN, HISS and r²SCAN", "barrier_on_the_curves_eV": {"HSE06": "over 2.5", "DD-r²SCAN": "over 2.5", "HISS": "over 1.3", "r²SCAN": "over 2.5"}, "Marcus's_barrier_eV": {"HSE06": 2.14, "DD-r²SCAN": "over 2.5", "HISS": "over 2.5", "r²SCAN": 1.91}, "emitted_light_eV": {"HSE06": 0.92, "DD-r²SCAN": 0.94, "HISS": 1.08, "r²SCAN": 0.72}, "absorbed_light_that_frees_the_carrier_eV": {"HSE06": 1.12, "DD-r²SCAN": 1.1, "HISS": 1.25, "r²SCAN": 0.86}, "doubts_on_the_cross_section": "In HSE06 the capture releases over three times its relaxation energy, where one vibration gives far too little, and other routes usually take over. The coupling was taken at a minimum beyond the stretch over which the curves follow one orbital, so it may be another orbital's.", "direct_multiphonon_cross_section_at_300_K_cm²": {"HSE06": "under 1e-24", "DD-r²SCAN": "under 1e-24", "r²SCAN": "under 1e-24"}, "in_HSE06": {"coupling_eV_per_u½Å": 0.0057, "coupling_taken_at": "v_W(0)", "Sommerfeld_factor_at_300_K": 1.0}}, "hole_capture": {"reaction": "v_W(-1) + h⁺ → v_W(0)", "centre": "attractive", "energy_released_eV": {"HSE06": 0.41, "DD-r²SCAN": 0.43, "HISS": 0.38, "r²SCAN": 0.29}, "barrier_rests_on_an_extended_curve_in": "HSE06, DD-r²SCAN, HISS and r²SCAN", "barrier_on_the_curves_eV": {"HSE06": 0.59, "DD-r²SCAN": 0.62, "HISS": 0.57, "r²SCAN": 0.24}, "Marcus's_barrier_eV": {"HSE06": 0.25, "DD-r²SCAN": 0.36, "HISS": 0.24, "r²SCAN": 0.19}, "emitted_light_eV": {"HSE06": 0.32, "DD-r²SCAN": 0.34, "HISS": 0.29, "r²SCAN": 0.22}, "its_width_at_0_K_eV": {"HSE06": 0.05, "DD-r²SCAN": 0.06, "HISS": 0.05}, "absorbed_light_that_frees_the_carrier_eV": {"HSE06": 0.52, "DD-r²SCAN": 0.51, "HISS": 0.46, "r²SCAN": 0.36}, "doubts_on_the_cross_section": "In HSE06 the capture releases over three times its relaxation energy, where one vibration gives far too little, and other routes usually take over. The coupling was taken at a minimum beyond the stretch over which the curves follow one orbital, so it may be another orbital's. An attractive centre often captures much faster through its hydrogen-like states.", "direct_multiphonon_cross_section_at_300_K_cm²": {"HSE06": 1.9e-20, "DD-r²SCAN": 7.2e-21, "HISS": 8.6e-20, "r²SCAN": 1.8e-16}, "its_range_among_the_hybrids_in_decades": 1.1, "in_HSE06": {"coupling_eV_per_u½Å": 0.0091, "coupling_taken_at": "v_W(0)", "Sommerfeld_factor_at_300_K": 12.0, "coefficient_at_300_K_cm³_per_s": 2.5e-13, "cross_section_cm²": {"150 K": 1.5e-23, "450 K": 1e-18}, "its_activation_energy_near_300_K_eV": 0.27}}, "agreement_between_methods": {"the_level_lies": {"in the gap's lower half": "HSE06, DD-r²SCAN, HISS and r²SCAN"}, "the_lower_barrier_on_the_curves_is": {"the hole's": "HSE06, DD-r²SCAN and r²SCAN"}, "the_electron's_capture_is": {"inverted": "HSE06, DD-r²SCAN, HISS and r²SCAN"}, "the_hole's_capture_is": {"inverted": "HSE06, DD-r²SCAN, HISS and r²SCAN"}, "range_of_λ_among_the_hybrids_as_percent_of_its_mean": 17}, "atoms_in_HSE06": {"orbital_that_takes_the_carrier": "By Löwdin's projections at x = 0.5 and one k-point, which can make like atoms differ, it has 27% on W5 (mostly d), 20% on W1 (mostly d), 7% on Se1 (mostly p) and 6% on W6 (mostly d), and 4% on the half of the atoms that is furthest from the defect.", "bonds_and_near_distances_that_change_most_Å_from_0_to_-1": ["Se5–Se6 4.845 → 4.524", "Se2–Se3 4.483 → 4.701", "Se1–Se6 3.372 → 3.216", "Se1–Se2 3.09 → 3.21", "Se1–W1 2.459 → 2.514", "Se4–W2 2.518 → 2.474", "W5–Se3 2.467 → 2.499", "W4–Se2 2.525 → 2.499", "Se7–W1 2.540 → 2.515", "Se5–W3 2.498 → 2.515"], "shortest_distances_between_a_vacancy's_neighbours_Å": ["Se–Se 3.17 → 3.10 (3.33 in the perfect crystal)", "Se–Se 3.09 → 3.21 (3.28 in the perfect crystal)", "Se–Se 3.17 → 3.25 (3.33 in the perfect crystal)", "Se–Se 3.20 → 3.22 (3.28 in the perfect crystal)", "Se–Se 3.33 → 3.21 (3.28 in the perfect crystal)", "Se–Se 3.30 → 3.25 (3.33 in the perfect crystal)"], "columns": "atom | place at x = 0, in Å from the defect's middle | move to x = 1, in Å | moments at x = 0 and 1, in μB | Bader charges likewise", "nearest_atoms": ["Se1 | -0.02 -1.79 1.52 | 0.02 0.01 0.03 | 0.19 0.42 | -0.46 -0.44", "Se2 | -1.57 0.88 1.54 | -0.12 0.06 0.09 | 0.21 0.10 | -0.46 -0.54", "Se3 | 1.68 0.96 -1.55 | 0.03 -0.03 -0.07 | 0.10 0.09 | -0.52 -0.55", "Se4 | -1.65 0.89 -1.63 | -0.06 0.05 0.01 | 0.33 0.10 | -0.45 -0.54", "Se5 | -0.05 -1.89 -1.65 | 0.06 0.10 0.09 | 0.32 0.42 | -0.46 -0.44", "Se6 | 1.80 1.04 1.74 | -0.08 -0.11 -0.11 | -0.02 0.09 | -0.57 -0.55", "W1 | 1.58 -2.88 0.00 | 0.08 0.01 0.00 | -0.01 0.30 | 1.26 1.22", "W2 | -1.70 2.81 0.01 | -0.04 0.00 -0.01 | -0.01 0.03 | 1.26 1.27", "W3 | -1.68 -2.88 -0.03 | 0.02 0.02 0.03 | 0.31 0.30 | 1.21 1.22", "W4 | -3.34 -0.02 -0.03 | -0.03 0.04 0.03 | 0.31 0.36 | 1.22 1.22", "W5 | 3.35 0.08 0.03 | 0.03 -0.06 -0.03 | -0.03 0.35 | 1.28 1.22", "W6 | 1.75 2.86 0.04 | 0.00 -0.06 -0.04 | -0.01 0.03 | 1.27 1.27", "Se7 | 3.24 -1.87 1.64 | 0.06 -0.03 0.01 | 0.01 0.01 | -0.58 -0.60"]}, "curves_in_HSE06": {"columns": "x | Q in u½Å | the cell's energy in eV above its own minimum, of v_W(0) | of v_W(-1). Brackets mark a point that the curve leaves out, as one charge's electrons are changing their state there or before it, and a dash one that wasn't obtained.", "points": ["-3.60 | -14.21 | 2.604 | –", "-2.70 | -10.66 | 1.409 | –", "-1.84 | -7.26 | 0.619 | –", "-1.08 | -4.24 | 0.197 | (0.281)", "0.00 | 0.00 | 0.000 | (0.100)", "0.25 | 0.99 | 0.008 | 0.065", "0.50 | 1.97 | 0.028 | 0.032", "0.75 | 2.96 | 0.058 | 0.009", "1.00 | 3.95 | 0.096 | 0.000", "2.04 | 8.05 | (0.184) | 0.181", "2.86 | 11.28 | – | 0.619", "3.73 | 14.74 | – | 1.411", "4.64 | 18.33 | – | 2.502"]}, "host_crystal": {"primitive_cell_Å": ["3.2820 0.0000 0.0000", "-1.6410 2.8423 0.0000", "0.0000 0.0000 12.9600"], "supercell_matrix": [[0, -4, 0], [1, 0, 1], [-5, -3, 0]], "nearest_image_Å": 13.1, "means_over_directions_in_r²SCAN": {"optical_permittivity": 11.97, "static_permittivity": 12.1, "mean_longitudinal_optical_phonon_meV": 32}, "masses_of_one_band_and_valley_in_HSE06": {"electron": {"density_of_states": 0.44, "harmonic_mean": 0.44}, "hole": {"density_of_states": 0.75, "harmonic_mean": 0.74}}}, "notes_on_the_results": {"notes_with_values_in_HSE06_unless_they_name_another_method": ["This v_W(0) lies 0.03 eV above the lowest that was found at that charge, which has a net spin of 0 μB against this one's 2. The level between the two charges' lowest states is at 0.44 eV from the valence band's edge.", "In the search for starts v_W(-1) had another spin within 0.1 eV, so its spin is undecided.", "In r²SCAN the search's lowest v_W(-1) had a net spin of 1 μB, but that method's values here are at HSE06's spin.", "One carrier changes the net spin by only 1 μB, so no single capture joins the two charges' lowest states.", "In HSE06, DD-r²SCAN, HISS and r²SCAN the carrier changes its orbital on the defect between the minima. The curves keep to one orbital, so barriers beyond that change are less sure."]}, "run_times": ["HSE06 relaxation and search for lower electronic states in our DFT code, 3 runs (119 atoms): 27 to 61 s each on one H100.", "HSE06 in our DFT code: both charges' relaxations, the points of both curves, and the searches for lower electronic states (119 atoms): 200 s on one H100.", "HSE06 relaxation of the perfect supercell, and band edges in the primitive cell, in our DFT code (120 atoms): 12 s on one H100.", "HSE06 electron–phonon couplings with the band edges in our DFT code (119 atoms): 144 s on one H100.", "DD-r²SCAN in our DFT code: both charges' relaxations, the points of both curves, and the searches for lower electronic states (119 atoms): 213 s on one H100.", "DD-r²SCAN relaxation of the perfect supercell, and band edges in the primitive cell, in our DFT code (120 atoms): 13 s on one H100.", "HISS in our DFT code: both charges' relaxations, the points of both curves, and the searches for lower electronic states (119 atoms): 274 s on one H100.", "HISS relaxation of the perfect supercell, and band edges in the primitive cell, in our DFT code (120 atoms): 25 s on one H100.", "r²SCAN in our DFT code: both charges' relaxations, the points of both curves, and the searches for lower electronic states (119 atoms): 698 s on 32 vCPUs (AMD EPYC).", "r²SCAN relaxation of the perfect supercell, and band edges in the primitive cell, in our DFT code (120 atoms): 15 s on 32 vCPUs (AMD EPYC 9755)."]}